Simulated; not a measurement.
{"formula": "WHBr6", "space_group": "P-1", "property": "effective masses", "method": {"name": "r²SCAN+U+rVV10 without spin–orbit coupling or phonons, as the bare bands' conductivity masses, averaged over each edge's carriers at 300 K", "program": "The DFT code and BoltzTraP2 26.3.1"}, "notes": ["A carrier's mass is the harmonic mean over directions.", "The distance to the next band is the least at one k-point, among the states within 0.1 eV of the edge.", "Spin–orbit coupling on its heavy atoms can change the masses markedly.", "The moments are held in their order, which a real crystal may have lost at 300 K. Another order, even of nearly the same energy, can halve or double a heavy mass.", "These masses can depend strongly on the U, and with the same U two codes differed by a quarter in one of our tests. Real carriers in such a crystal may hop as small polarons, which are left out.", "The remaining notes are on the crystal's structure and ground state.", "The magnetic orders were compared without spin–orbit coupling, which is strong on W, and can change which is lowest.", "r²SCAN+U+rVV10 can choose the wrong magnetic order, or give one to a crystal that really has none."], "caution": "Some of these results are doubtful; see the notes after them.", "structure": {"cell": {"a": 6.492, "b": 6.447, "c": 6.922, "alpha": 91.15, "beta": 115.12, "gamma": 119.69}, "sites": [["W", "1a", 0, 0, 0], ["H", "1d", 0.5, 0, 0], ["Br", "2i", 0.1424, 0.235, 0.7545], ["Br", "2i", 0.1649, 0.3923, 0.247], ["Br", "2i", 0.4779, 0.0745, 0.2251]], "relaxed_in": "r²SCAN+U+rVV10 (U = 3 eV on W)", "starting_structure": "a calculated one from the Alexandria database"}, "values": {"electron_mass_mₑ": 2.6, "electron_masses_by_direction_mₑ": {"at 13° from [110]": 1.6, "at 18° from c": 2.9, "at 13° from [1−11]": 5.8}, "electron_density_of_states_mass_mₑ": 2.4, "effective_density_of_conduction_states_at_300_K_per_cm3": 9.5e+19, "distance_to_the_next_conduction_band_of_its_spin_eV": 0.12, "hole_mass_mₑ": 3.0, "hole_masses_by_direction_mₑ": {"at 5° from [111]": 1.8, "at 16° from [01−1]": 3.7, "at 12° from a": 6.6}, "hole_density_of_states_mass_mₑ": 4.5, "effective_density_of_valence_states_at_300_K_per_cm3": 2.4e+20, "distance_to_the_next_valence_band_of_its_spin_eV": 0.27}, "ground_state": {"method": "r²SCAN+U+rVV10", "program": "dft", "energy_above_hull_meV_per_atom": 23, "magnetic_order": "antiferromagnetic"}, "notes_on_the_results": {"notes": ["The magnetic cell is twice as large as the crystal's primitive cell. That folds the bands, so the next band can be the same one, brought from another wavevector.", "The remaining notes are on the crystal's structure and ground state.", "The gap in r²SCAN+U+rVV10 may be too narrow, but a U on Mo or W can also open a gap in a crystal that is really a metal."], "on_the_method": {"known_error": "We have no test on magnets or on bands as narrow as its holes', whose masses depend strongly on the functional and the U, and whose real carriers often hop as small polarons."}}, "run_times": {"this_property": ["r²SCAN+U+rVV10 single point with band energies, 6 runs (16 atoms, 108 k-points, spin-polarised): from 22 s (bands at 98 k-points) to 67 s (bands at 320 k-points) on 16 vCPUs, summing to 4.3 min.", "BoltzTraP2, band interpolation and Boltzmann transport (16 atoms, 12 bands, 422 irreducible k-points): 6 s on 4 vCPUs (Intel Xeon).", "Together these used 69 vCPU-minutes."]}}